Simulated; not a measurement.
{"formula": "Bi2Fe4O9", "space_group": "Pbam", "property": "core-level shift in X-ray photoemission", "of": {"line": "Fe 2p", "reference": "LaFePO, in space group 129"}, "method": {"name": "r²SCAN without a U or spin–orbit coupling, with a core electron taken out of one atom in a supercell of 60 atoms, and the valence electrons relaxed (ΔSCF). Our own script subtracts the reference crystal's result", "program": "VASP 6.6.1, with our DFT code and pydefect 0.10.1 for a charged supercell's images", "known_error": "Our only tests on magnets were ten lines of Fe, Co, Ni, NiO, Co₃Sn₂S₂, CuBi₂O₄ and VN (to which r²SCAN gives moments), of which divalent Cu's lay 1.5 eV below the measured one, and the others from 0.7 below to 0.4 above, while in ionic oxides without moments most lines were about 1 eV too high."}, "notes": ["The hole leaves the supercell charged. The screening part includes a correction of +0.34 eV for its periodic images, with the electrons' permittivity of 6.0 to 6.6 that our DFT code gives in PBEsol+U.", "Counted from the valence band's top, as the known error's measurements of such crystals are too, a shift tells as much of that top as of the atom's charge. Counted from the Fermi level, as most spectra are, the line would lie higher by up to that top's real distance from the conduction band. The top is r²SCAN's, whose error differs between kinds of state, so a small shift between two crystals with unlike tops may be the functional's.", "A positive shift is a higher binding energy than the reference's. The initial-state part is from the level's depth in the ground state, and the screening part is positive where the hole is screened less well than in the reference. Satellites, vibrations and surfaces are left out.", "The level's depth is from the crystal's own cell, and the screening part from two runs of the supercell with the same settings, with the hole and without. There the hole's atom is a species of its own, and the others may have softer PAW files.", "The reference was calculated at its structure as relaxed in r²SCAN.", "The remaining notes are on the crystal's structure and ground state.", "A non-collinear magnetic order, of which none was calculated, may be lower.", "In our tests on oxides, the gap in r²SCAN with a U missed measured ones by 0.5 eV on average, and was about as often too wide as too narrow.", "r²SCAN+U can choose the wrong magnetic order, or give one to a crystal that really has none."], "caution": "Some of these results are doubtful; see the notes after them.", "values": {"binding_energy_shift_eV": null, "counted_from": "the valence band's top", "reference_counted_from": "the Fermi level"}, "structure": {"cell": {"a": 8.036, "b": 8.462, "c": 6.036}, "sites": [["Bi", "4g", 0.1796, 0.3245, 0], ["Fe", "4e", 0, 0, 0.2592], ["Fe", "4h", 0.1474, 0.6638, 0.5], ["O", "2d", 0, 0.5, 0.5], ["O", "4g", 0.1503, 0.0692, 0], ["O", "4h", 0.134, 0.0931, 0.5], ["O", "8i", 0.1304, 0.7938, 0.2415]], "relaxed_in": "r²SCAN+U (U = 2.5 eV on Fe)", "starting_structure": "a measured one from the Crystallography Open Database"}, "ground_state": {"method": "r²SCAN+U", "program": "our DFT code", "energy_above_hull_meV_per_atom": 0, "magnetic_order": "antiferromagnetic"}, "notes_on_the_results": {"notes": ["With the hole, its atom's moment went from 3.8 to −0.1 μB, which is more than an electron that screens it could do. The electrons have probably ended in another spin state, so these numbers aren't counted as this crystal's values.", "These are the figures that aren't counted. Fe1: 709.19 eV, which is 2.39 higher than in LaFePO: +1.24 from the level's depth in the ground state, and +1.15 from the screening of the hole. Fe2: 709.00 eV, which is 2.20 higher than in LaFePO: +0.82 from the level's depth in the ground state, and +1.38 from the screening of the hole. Their mean over the atoms is 709.10 eV, which is 2.30 higher than in LaFePO: +1.03 from the level's depth in the ground state, and +1.27 from the screening of the hole.", "The spins were started in the crystal's antiferromagnetic order, but without its U. The reference, LaFePO, is calculated with no moments allowed, so any shift includes what the moments themselves do. The calculated moment on Fe, if it is real, would split the line into a multiplet. That is left out, since the level is averaged over both spins, so a spectrum's tallest peak may lie elsewhere. The hole changes its atom's valence moment from 3.6 to 2.8 μB at Fe2. A real line then has satellites, and this is the energy of its best screened part.", "In r²SCAN, whose gaps are usually too narrow, the hole at Fe1 pulls an empty level down to the valence band, and 0.4 electrons fall into it. That makes the energy less sure than usual. If a real hole does so too, its line has satellites, and this is the energy of its best screened part.", "The remaining notes are on the crystal's structure and ground state.", "In its magnetic order, a distortion shifts atoms by up to 0.01 Å, which is averaged out in the structure that is given."]}, "run_times": {"this_property": ["Our DFT code, PBEsol+U DFPT permittivity and Born charges with their ground state (60 atoms, 24 k-points, 96-point k-mesh for the field's response in a reduced basis, spin-polarised): 29 min on 32 vCPUs (AMD EPYC).", "pydefect, image-charge correction: 2 s on 4 vCPUs (AMD EPYC).", "Its runs, timed or not, include those on its reference."]}}